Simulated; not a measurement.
{"formula": "SrFe2In9", "space_group": "P6/mmm", "property": "altermagnetism and spin splitting", "method": {"name": "r²SCAN", "program": "dft", "known_error": "Its classing of a given order agreed with a second analysis for all 137 antiferromagnets in our tests, so it is as sure as the calculated order and structure."}, "notes": ["The remaining notes are on the crystal's structure and ground state.", "r²SCAN puts the magnetic metals Cr, Fe and Co too low in energy beside many of their compounds, so one that has been made can seem unstable, most of all where that element is among its competing phases.", "r²SCAN can give a metal moments that are too large, or that the real one lacks, and can choose the wrong order."], "values": {"is_altermagnet": false, "largest_spin_moment_within_a_sphere_μB": 2.31}, "structure": {"cell": {"a": 8.919, "c": 4.177}, "sites": [["Sr", "1a", 0, 0, 0], ["Fe", "2c", "1/3", "2/3", 0], ["In", "3f", 0.5, 0, 0], ["In", "6m", 0.2053, 0.4106, 0.5]], "relaxed_in": "r²SCAN", "starting_structure": "a guess, made by putting other elements into a structure that a learned potential had relaxed, and scaling its cell"}, "ground_state": {"method": "r²SCAN", "program": "dft", "energy_above_hull_meV_per_atom": 95, "magnetic_order": "antiferromagnetic"}, "notes_on_the_results": {"notes": ["In the calculated order, spins are parallel out to 4.18 Å, and opposed in 2/3 of the Fe–Fe pairs at 5.15 Å and in 2/3 at 6.63 Å. The real crystal's pattern can be another.", "It isn't an altermagnet, since a translation takes one spin's atoms to the other's, which makes the two spins' bands the same at every k-point. None of the orders that were searched is one."]}}